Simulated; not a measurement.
{"formula": "Hg3SnS2F6", "space_group": "P-3m1", "property": "spin–orbit splittings at the band edges", "method": {"name": "r²SCAN with spin–orbit coupling", "program": "dft", "known_error": "In our tests on 11 semiconductors with no atom heavier than tellurium, r²SCAN's split-off energies were typically 5% under the measured ones (in Carrier and Wei, arXiv:cond-mat/0403409), while its gaps are usually too narrow, and its spin splittings have had only one test against measurement (Sakano et al., arXiv:1205.3005)."}, "notes": ["The bands, and so the gap, were made self-consistent with spin–orbit coupling, with no atom moved.", "The crystal has an inversion, which with time reversal keeps every level twofold, so no band's spins are split.", "The remaining notes are on the crystal's structure and ground state.", "The gap of a halide in r²SCAN is typically 25 to 35% too narrow, by our tests."], "caution": "The crystal's structure or ground state is in some doubt; see the notes after the results.", "structure": {"cell": {"a": 7.186, "c": 4.987}, "sites": [["Hg", "3e", 0.5, 0, 0], ["Sn", "1b", 0, 0, 0.5], ["S", "2d", "1/3", "2/3", 0.2358], ["F", "6i", 0.1315, 0.8685, 0.7237]], "relaxed_in": "r²SCAN", "starting_structure": "a guess, made by putting other elements into another crystal's structure, and relaxing or resizing it with learned potentials"}, "values": {"r²SCAN_gap_without_the_coupling_eV": 3.75, "r²SCAN_gap_with_the_coupling_eV": 3.75, "valence_top_at": "M", "conduction_bottom_at": "Γ", "valence_spin_splitting_meV": 0, "valence_spin_splitting_coefficient_α_eV_Å": 0, "conduction_spin_splitting_meV": 0, "conduction_spin_splitting_coefficient_α_eV_Å": 0}, "ground_state": {"method": "r²SCAN", "program": "dft", "energy_above_hull_meV_per_atom": 0, "magnetic_order": "none"}, "notes_on_the_results": {"notes": ["Without the coupling, neither edge is a threefold level that lies clear of the other bands, so no split-off energy is given.", "The remaining notes are on the crystal's structure and ground state.", "Learned potentials relaxed some other structures of this formula and put them higher, and DFT didn't calculate them, so one may still be lower."]}, "run_times": {"this_property": ["r²SCAN+SOC single point with band energies (12 atoms, 60 k-points, with a search for the band edges over many further k-points): 4 s on 16 vCPUs (AMD EPYC)."]}}